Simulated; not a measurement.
{"material": "amorphous Al₅₄Si₄₆ oxynitride with 49% N", "nominal_atomic_percent": {"Al": 22.6, "N": 28.49, "O": 29.66, "Si": 19.25}, "how_its_cells_were_made": "The learned potential PET-MAD-S 1.6 cooled 6 melts of about 98 atoms (starting temperature 3800 to 4300 K) at 84 to 94 K/ps, with its pressure corrected to DFT's, to 45% of their starting temperature, and then to 300 K in a few ps. VASP, in r²SCAN+rVV10 without spin, then relaxed each glass's atoms and volume at 0 K. Springs kept the hot anions from pairing. So fast a quench leaves more disorder than a real glass has, and the composition may really crystallise or unmix.", "cell": "Number 5 of 6. One cell's values scatter about the glass's.", "atoms_in_the_cell": {"Al": 22, "N": 28, "O": 29, "Si": 19}, "structure": {"method": "A learned potential's quench, last relaxed in r²SCAN+rVV10 by our DFT code.", "cubic_cell_side_angstrom": 10.348, "positions_angstrom": {"Al": [[2.88, 2.69, 1.14], [6.63, 5.33, 2.09], [2.38, 7.7, 8.05], [7.76, 3.71, 9.75], [4.28, 10.11, 7.65], [0.6, 6.35, 4.44], [6.19, 4.95, 5.41], [5.5, 4.95, 9.45], [9.29, 5.44, 1.51], [5.18, 2.88, 7.8], [8.16, 5.99, 7.45], [4.2, 9.9, 2.1], [2.58, 3.69, 8.96], [0.2, 8.45, 0.25], [1.11, 6.57, 1.53], [8.44, 0.56, 9.73], [5.28, 1.53, 10.23], [3.34, 3.35, 4.22], [0.59, 1.36, 4.84], [8.85, 7.87, 2.81], [8.06, 6.93, 10.22], [9.13, 3.8, 5.35]], "N": [[9.39, 3.07, 3.63], [6.07, 2.99, 9.42], [0.98, 3.65, 7.97], [1.13, 2.6, 1.77], [7.0, 8.28, 9.48], [2.91, 6.67, 1.49], [4.67, 8.72, 0.82], [0.48, 0.27, 3.36], [7.99, 7.77, 6.84], [6.91, 0.71, 5.34], [5.75, 10.28, 2.95], [7.91, 0.16, 7.95], [4.15, 4.38, 8.16], [0.5, 0.9, 8.42], [4.36, 1.53, 1.52], [7.88, 6.7, 1.81], [2.93, 2.05, 9.7], [8.18, 4.02, 1.22], [5.27, 5.25, 0.89], [4.67, 2.13, 4.22], [7.37, 5.46, 9.08], [10.02, 6.56, 0.23], [0.47, 5.3, 2.8], [4.6, 1.38, 6.95], [0.28, 8.2, 2.17], [5.13, 6.25, 6.36], [2.19, 6.07, 7.19], [9.41, 2.15, 6.34]], "O": [[8.93, 2.47, 9.13], [5.76, 8.99, 7.27], [1.56, 0.48, 5.96], [3.5, 4.44, 5.49], [7.93, 4.96, 5.99], [9.32, 9.88, 5.77], [0.28, 4.92, 5.56], [9.14, 1.4, 1.43], [2.76, 4.36, 0.27], [6.82, 0.4, 0.31], [0.87, 8.55, 7.47], [2.59, 10.12, 8.39], [3.35, 4.06, 2.58], [6.89, 2.32, 2.65], [2.77, 9.43, 2.84], [6.07, 3.29, 6.22], [1.56, 2.9, 4.33], [1.24, 0.26, 0.6], [3.85, 7.17, 9.09], [7.87, 8.87, 4.04], [6.27, 4.99, 3.72], [1.9, 8.22, 10.0], [9.84, 5.91, 7.77], [5.0, 0.01, 9.25], [1.47, 7.86, 4.46], [5.48, 8.51, 4.85], [9.3, 9.5, 10.2], [9.37, 7.19, 4.53], [3.54, 8.55, 6.78]], "Si": [[7.3, 8.9, 7.93], [8.3, 0.72, 6.4], [3.43, 7.71, 0.22], [0.63, 3.57, 3.07], [10.16, 2.39, 7.97], [5.93, 9.35, 10.23], [0.77, 5.17, 7.2], [8.74, 8.37, 5.48], [5.46, 1.59, 2.83], [0.41, 1.05, 1.83], [6.44, 9.71, 4.3], [8.39, 2.67, 2.26], [5.52, 1.78, 5.62], [3.7, 5.35, 6.81], [1.2, 10.1, 7.33], [1.85, 0.83, 9.5], [3.68, 5.19, 1.4], [1.3, 9.04, 3.31], [4.97, 7.91, 6.25]]}}, "density": {"method": "The volume that VASP's r²SCAN+rVV10 gave after the learned potential's quench.", "known_error": "It was 4% from the measured density (root mean square) in 45 oxide glasses and dense films.", "g_per_cm3": 2.97}, "thermal_conductivity": {"method": "Calculated by the harmonic theory of Allen and Feldman, in r²SCAN+rVV10 without spin, by our plane-wave PAW DFT code. That relaxed the cell's atoms again at its volume, to 0.003 eV/Å, and found its force constants by perturbation theory, at 500 eV and Γ. They were interpolated to 4×4×4 wavevectors, with the long-ranged forces of the Born charges. A mode's diffusivity sums its couplings to the others by the heat flux, and we gave that sum's delta function a Gaussian's standard deviation of 1.7 meV, which is four spacings of the lower half of the modes. The modes have Bose–Einstein statistics, and the structure is frozen at every temperature. Anharmonicity, the long free paths of sound waves, any electrons' heat and a film's interfaces are left out.", "known_error": "It usually reads low, and it failed its check on films. For about 55 bulk oxide glasses at room temperature, it gave a median 0.8 of the measured value, and 0.65 to 1.1 for eight in ten. About a quarter of those were measured as diffusivities, which we multiplied by our own heat capacities. For 19 oxide and nitride films the median was 0.8 too, but that range was 0.5 to 1.6, and it predicted the changes between one laboratory's films no better than assuming none. In–Zn and In–Ga–Zn oxides read 0.45 to 0.75, and no oxide of Hf or Zr could be checked. Other temperatures are nearly unchecked, and the cold values can be much lower still, as Si₃N₄'s was at 100 K.", "cautions": ["Some of these results are doubtful; see the notes after them."], "at_300_k_w_per_m_k": 1.28, "along_x_y_and_z_at_300_k_w_per_m_k": [1.26, 1.29, 1.29], "by_temperature_w_per_m_k": {"100 K": 0.494, "150 K": 0.779, "200 K": 0.997, "250 K": 1.16, "300 K": 1.28, "400 K": 1.44, "500 K": 1.54, "600 K": 1.6}, "notes_on_the_results": {"cautions": ["In this cell, halving or doubling the Gaussian changes the value at 100 K by 10%."]}}, "dielectric_response": {"method": "Perturbation theory in r²SCAN+rVV10 by our DFT code, on a shifted 2×2×2 mesh, with the ions' part from the harmonic modes at Γ. One soft mode can dominate that part in a cell.", "known_error": "These weren't themselves checked against measurements. In 356 oxide cells both constants were a median 2% above those of a method in VASP, whose static constant erred by about 25% against measured oxides. That one was 1.6 to 1.8 times too high for five of nine films with much La or Zr, and only 0.4 to 0.6 of the four highest measured constants, those of Nb₂O₅, SrTa₂O₆, LaLuO₃ and a bismuth borate.", "electronic_dielectric_constant": 3.36, "static_dielectric_constant": 8.53, "mean_born_charges_e": {"Al": 2.74, "N": -2.28, "O": -1.95, "Si": 3.16}}, "run_times": ["r²SCAN+rVV10 relaxation, perturbation theory with a field and Allen–Feldman sums in our DFT code (98 atoms): 288 s on 16 vCPUs (AMD EPYC)."]}